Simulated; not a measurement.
{"formula": "ScPS4", "space_group": "P2_1/c", "property": "Bader charges", "method": {"name": "r²SCAN+rVV10, with Bader's analysis of the density", "program": "our DFT code", "known_error": "In our tests on over 100 crystals, our DFT code's and VASP's mean charges of an element differed by 0.01 e in the median, and by about 0.3 e at most, in perchlorates, where our DFT code's match a calculation with all the electrons."}, "notes": ["A Bader charge is not an oxidation state: in a salt it's usually smaller, and in an alloy it also counts how the atoms share the space.", "Our own script averages the atoms' charges, and gives any maximum of the density on a bond between two like atoms of a non-metal or metalloid to those atoms.", "The remaining notes are on the crystal's structure and ground state.", "The gap in r²SCAN+rVV10 is typically 20 to 30% too narrow, by our tests."], "structure": {"cell": {"a": 7.952, "b": 6.361, "c": 12.188, "beta": 121.79}, "sites": [["Sc", "4e", 0.0598, 0.1735, 0.1663], ["P", "4e", 0.1939, 0.2275, 0.4645], ["S", "4e", 0.0953, 0.7259, 0.5876], ["S", "4e", 0.2281, 0.5442, 0.8862], ["S", "4e", 0.2504, 0.0518, 0.8658], ["S", "4e", 0.3673, 0.2425, 0.657]], "relaxed_in": "r²SCAN+rVV10", "starting_structure": "a calculated one from the Open Quantum Materials Database"}, "values": {"mean_charges_e": {"Sc": 1.87, "P": 1.64, "S": -0.88}, "mean_basin_volumes_Å3": {"Sc": 10.5, "P": 9.6, "S": 27.7}}, "ground_state": {"method": "r²SCAN+rVV10", "program": "our DFT code", "energy_above_hull_meV_per_atom": 0, "magnetic_order": "none"}, "run_times": {"this_property": ["Our DFT code, r²SCAN+rVV10 single point with Bader charges (24 atoms, 72 k-points): 19 s on 16 vCPUs (AMD EPYC)."]}}